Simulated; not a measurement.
{"material": "amorphous Nb₆₉Ti₃₁ oxide", "nominal_atomic_percent": {"Nb": 20.63, "O": 70.1, "Ti": 9.27}, "how_its_cells_were_made": "The learned potential PET-MAD-S 1.6 cooled 6 melts of about 97 atoms (starting temperature 3300 to 3800 K) at 73 to 84 K/ps, with its pressure corrected to DFT's, to 45% of their starting temperature, and then to 300 K in a few ps. VASP, in r²SCAN+rVV10 without spin, then relaxed each glass's atoms and volume at 0 K. Springs kept the hot anions from pairing. So fast a quench leaves more disorder than a real glass has, and the composition may really crystallise or unmix.", "cell": "Number 2 of 6. One cell's values scatter about the glass's.", "atoms_in_the_cell": {"Nb": 20, "O": 68, "Ti": 9}, "structure": {"method": "A learned potential's quench, last relaxed in r²SCAN+rVV10 by our DFT code.", "cubic_cell_side_angstrom": 10.963, "positions_angstrom": {"Nb": [[7.68, 7.41, 5.55], [3.95, 2.46, 2.87], [6.46, 9.56, 0.24], [7.0, 1.51, 7.58], [9.29, 0.71, 9.64], [10.69, 0.7, 1.7], [8.68, 4.71, 2.35], [4.2, 7.53, 0.33], [3.46, 1.81, 6.48], [0.17, 1.97, 7.2], [1.06, 5.23, 8.99], [10.66, 8.52, 9.97], [1.29, 4.16, 1.54], [8.61, 1.81, 4.45], [5.42, 5.88, 3.46], [7.5, 10.11, 3.67], [7.9, 8.97, 8.36], [10.12, 8.22, 2.68], [10.92, 6.16, 6.18], [6.8, 2.29, 0.48]], "O": [[10.67, 4.13, 2.64], [0.6, 3.59, 7.98], [8.07, 10.1, 10.15], [3.8, 7.78, 9.5], [5.12, 1.75, 7.53], [0.64, 2.12, 1.11], [0.61, 4.62, 10.78], [4.2, 2.12, 4.62], [0.13, 1.4, 9.2], [2.03, 3.05, 3.2], [3.62, 0.06, 5.82], [9.02, 7.76, 9.41], [10.4, 1.64, 3.44], [5.67, 2.66, 1.91], [2.21, 1.22, 7.93], [6.41, 8.7, 4.77], [2.58, 8.22, 1.3], [10.52, 8.2, 0.81], [9.4, 6.48, 2.35], [0.83, 7.06, 9.67], [0.75, 4.85, 5.05], [3.64, 0.73, 2.24], [3.32, 9.17, 3.63], [8.3, 3.69, 3.82], [7.24, 9.33, 1.9], [2.59, 10.86, 10.73], [6.89, 7.54, 7.37], [9.58, 10.09, 2.59], [9.21, 1.58, 7.8], [6.39, 6.06, 5.12], [3.55, 3.77, 6.45], [7.74, 1.11, 2.96], [2.01, 5.73, 2.17], [0.45, 7.97, 6.08], [10.1, 2.7, 5.67], [10.86, 10.5, 10.65], [2.83, 4.54, 9.23], [4.47, 4.38, 3.34], [4.58, 9.54, 0.7], [9.18, 6.2, 5.38], [1.06, 9.43, 8.54], [3.4, 6.49, 4.66], [4.64, 6.12, 7.46], [1.84, 5.99, 7.23], [5.61, 3.19, 10.28], [1.56, 2.22, 5.68], [8.55, 10.95, 5.04], [0.79, 7.85, 3.45], [7.37, 2.25, 5.92], [8.21, 3.7, 0.88], [3.07, 3.31, 0.94], [6.91, 5.59, 2.42], [6.24, 0.53, 0.43], [9.09, 1.26, 0.48], [8.93, 8.65, 6.67], [9.69, 10.0, 8.49], [0.19, 0.07, 6.37], [1.16, 10.51, 2.06], [4.52, 7.18, 2.46], [4.43, 8.72, 6.58], [6.1, 9.05, 9.13], [7.2, 10.68, 7.45], [6.09, 7.63, 0.23], [5.75, 10.8, 4.02], [7.56, 1.79, 9.47], [10.37, 5.76, 7.88], [4.35, 5.62, 0.31], [8.65, 8.36, 4.05]], "Ti": [[2.89, 10.19, 1.51], [4.97, 7.84, 7.97], [3.38, 5.54, 6.34], [4.52, 9.71, 4.91], [4.02, 4.06, 10.54], [0.55, 3.14, 4.38], [2.63, 7.4, 3.16], [10.77, 9.47, 6.96], [1.51, 0.09, 9.37]]}}, "density": {"method": "The volume that VASP's r²SCAN+rVV10 gave after the learned potential's quench.", "known_error": "It was 4% from the measured density (root mean square) in 45 oxide glasses and dense films.", "g_per_cm3": 4.26}, "thermal_conductivity": {"method": "Calculated by the harmonic theory of Allen and Feldman, in r²SCAN+rVV10 without spin, by our plane-wave PAW DFT code. That relaxed the cell's atoms again at its volume, to 0.003 eV/Å, and found its force constants by perturbation theory, at 500 eV and Γ. They were interpolated to 4×4×4 wavevectors, with the long-ranged forces of the Born charges. A mode's diffusivity sums its couplings to the others by the heat flux, and we gave that sum's delta function a Gaussian's standard deviation of 1.2 meV, which is four spacings of the lower half of the modes. The modes have Bose–Einstein statistics, and the structure is frozen at every temperature. Anharmonicity, the long free paths of sound waves, any electrons' heat and a film's interfaces are left out.", "known_error": "It usually reads low, and it failed its check on films. For about 55 bulk oxide glasses at room temperature, it gave a median 0.8 of the measured value, and 0.65 to 1.1 for eight in ten. About a quarter of those were measured as diffusivities, which we multiplied by our own heat capacities. For 19 oxide and nitride films the median was 0.8 too, but that range was 0.5 to 1.6, and it predicted the changes between one laboratory's films no better than assuming none. In–Zn and In–Ga–Zn oxides read 0.45 to 0.75, and no oxide of Hf or Zr could be checked. Other temperatures are nearly unchecked, and the cold values can be much lower still, as Si₃N₄'s was at 100 K.", "at_300_k_w_per_m_k": 0.883, "along_x_y_and_z_at_300_k_w_per_m_k": [0.835, 0.905, 0.909], "by_temperature_w_per_m_k": {"100 K": 0.428, "150 K": 0.606, "200 K": 0.731, "250 K": 0.819, "300 K": 0.883, "400 K": 0.965, "500 K": 1.01, "600 K": 1.04}}, "dielectric_response": {"method": "Perturbation theory in r²SCAN+rVV10 by our DFT code, on a shifted 2×2×2 mesh, with the ions' part from the harmonic modes at Γ. One soft mode can dominate that part in a cell.", "known_error": "These weren't themselves checked against measurements. In 356 oxide cells both constants were a median 2% above those of a method in VASP, whose static constant erred by about 25% against measured oxides. That one was 1.6 to 1.8 times too high for five of nine films with much La or Zr, and only 0.4 to 0.6 of the four highest measured constants, those of Nb₂O₅, SrTa₂O₆, LaLuO₃ and a bismuth borate.", "electronic_dielectric_constant": 4.98, "static_dielectric_constant": 32.4, "mean_born_charges_e": {"Nb": 6.62, "O": -2.66, "Ti": 5.41}}, "run_times": ["r²SCAN+rVV10 relaxation, perturbation theory with a field and Allen–Feldman sums in our DFT code (97 atoms): 499 s on 16 vCPUs (AMD EPYC)."]}